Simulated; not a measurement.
{"molecule": "PMe2(NEt2)", "what": "How (diethylamino)dimethylphosphine ionises, takes up an electron and breaks into ions, in the gas", "formula": "C6H16NP", "ligands": {"Me": "methyl", "NEt2": "diethylamido"}, "about": "Each species is calculated as one molecule in vacuum, in its lowest form found. Molecules are chosen to fill series, and some have never been made.", "series": ["The ions of MMe2(NEt2), in the gas", "The ions of P(NEt2)X2, in the gas", "The ions of PMe2X, in the gas", "Ions by the loss of Me from MMe2(NEt2), in the gas", "Ions by the loss of X from P(NEt2)X2, in the gas", "Ions by the loss of Me from PMe2X, in the gas", "Ions by the loss of NEt2 from MMe2(NEt2), in the gas", "Ions by the loss of NEt2 from P(NEt2)X2, in the gas", "Ions by the loss of X from PMe2X, in the gas"], "method": {"program": "PySCF 2.15.1, with density fitting. Our own code converges most of its orbitals, by direct minimisation, moves the atoms, and does some of its sums in a faster order.", "structures": "Relaxed in ωB97X-D3(BJ) and def2-TZVP (def2-SVP on C and H past 12 atoms), with core potentials beyond Kr, and with diffuse s and p functions for an anion. Differences of its forces gave the harmonic vibrations. Hirshfeld's charges and spins rest on spherical, spin-restricted Hartree–Fock atoms in their ground configurations, with fractional fillings.", "search": "A neutral's shapes, conformers and spins were searched with the learned potential OrbMol-v2, and then with DFT. Each ion was relaxed in its likely spins, first in def2-SVP, from the neutral's structure, from forms that the potential proposed and, with up to 8 atoms, from stretched and bent ones. It's the lowest form that any start reached, even if its bonds changed. Other isomers weren't searched for, and may lie lower.", "energies": "Differences of single points on those structures, with all electrons and scalar relativity (X2C), in x2c-TZVPPall with diffuse s, p and d functions (on H, x2c-TZVPall with a diffuse s). Each electronic state is the lowest found in ωB97X-D3(BJ), and the other methods start from it. Open shells are unrestricted, and so is a singlet where that was found to lower it. The main method is ωB97M-V, whose VV10 term is added after convergence, and B2GP-PLYP is a double hybrid. Each species has the spin that is lowest in ωB97M-V, unless all three other functionals put another lower. PBE0, and r²SCAN more so, tend to spread a hole or an extra electron too widely, which makes such ions too stable. An anion counts only if it holds its electron, in ωB97M-V and at its own structure, since the energy of one that doesn't depends on the basis.", "CCSD(T)": "On BHandHLYP's determinant of the same state, in x2c-QZVPPall with diffuse s to f functions (on H, x2c-TZVPPall with diffuse s and p). The empty orbitals are cut to the natural ones with fillings over about 10⁻⁴, and MP2 adds the rest. The valence is correlated, with the outer core of groups 1 to 12 and the filled d shell of groups 13 and 14. It isn't extrapolated to a complete basis.", "shared_terms": "Every method's value includes the same spin–orbit shift, from two-component X2C with Boettger's screening, in a split-valence basis, with 30% exact and 70% non-collinear Slater exchange, whose spin part is scaled where a transition metal's spin would otherwise change. In tests that scaling itself lowered a state by up to 0.14 eV (2% of an ionisation energy), and which states had it isn't recorded. The shift can also miss much of a degenerate level's lowering, which matters most in small radicals of heavy metals. Adiabatic values and thresholds are for 0 K, with the same unscaled zero-point energies. Vertical ones have none. An affinity is positive where the anion lies below the neutral.", "neutrals_whose_search_was_refined_in_PBE0-D3(BJ)_in_dft": ["PMe2(NEt2)", "CH3", "PMe2", "NEt2"]}, "checks_against_measurements": ["On 58 measured vertical ionisation energies of main-group molecules (all closed-shell, and mostly halides, hydrides and organics), ωB97M-V is off by a mean of 0.14 eV (1.3%), which passes the limit of 3% that was set beforehand, as do its trends. It had no case like this one, so this counts as unchecked.", "On 34 measured adiabatic ionisation energies of main-group molecules (mostly small hydrides, halides and alkyls, and none of Ga, In, Sn or Zn), ωB97M-V is off by a mean of 0.16 eV (1.6%), which passes the limit of 3% that was set beforehand, as do its trends. It had no case like this one, so this counts as unchecked.", "On 16 measured thresholds of dissociative ionisation (of halomethanes, three hydrides and three carbonyls), ωB97M-V is off by a mean of 0.25 eV (2.1%), which passes the limit of 3% that was set beforehand, as do its trends. It had no case like this one, so this counts as unchecked.", "Vertical affinities and the other thresholds have no check of their own."], "check_of_the_search": "120 of these molecules, of up to 25 atoms, were drawn at random and calculated again from other starts, with twice the search. Of 63 main-group ones, 59 kept their ionisation energies and adiabatic affinity within 0.05 eV (about 0.5% of an ionisation energy), and in 1 a value changed by over 0.2 eV or only one search found the ion. Of 57 with a transition metal, 54 kept their ionisation energies and adiabatic affinity within 0.05 eV (about 0.5% of an ionisation energy), and in none a value changed by over 0.2 eV or only one search found the ion.", "check_in_a_second_code": "Psi4 1.11 repeated ωB97M-V's single points for 56 small molecules drawn at random, from its own first guess and with no search for the electronic state. Of 99 adiabatic ionisation energies and affinities, 88 agree within 0.02 eV (about 0.2% of an ionisation energy, or 1% of an affinity), and 9 differ by over 0.1 eV. In 8 of those Psi4's total energies are the higher, as they would be if it stopped in a higher state. The median difference is 0.3 meV. ", "ionisation": {"vertical_ionisation_energy": {"eV": {"ωB97M-V": 7.97, "PBE0-D3(BJ)": 7.76, "r²SCAN-D4": 7.64, "B2GP-PLYP-D3(BJ)": 7.94, "CCSD(T)": 8.03}, "agreement": "They agree on its sign, and span 0.39 eV (5% of ωB97M-V's).", "of_which_eV": {"spin–orbit": 0.0}}, "adiabatic_ionisation_energy": {"eV": {"ωB97M-V": 7.04, "PBE0-D3(BJ)": 6.82, "r²SCAN-D4": 6.72, "B2GP-PLYP-D3(BJ)": 6.91, "CCSD(T)": 7.07}, "agreement": "They agree on its sign, and span 0.35 eV (5% of ωB97M-V's).", "of_which_eV": {"zero-point": 0.03, "spin–orbit": 0.0}}, "the_ion's_relaxation_from_the_neutral's_structure_in_ωB97M-V_eV": -0.96, "the_orbital_that_is_emptied_in_ωB97M-V": {"percent_on": {"N 2p": 65, "C 2p": 18, "H 1s": 8}, "rms_radius_Å": 1.7, "without_that_electron_it_is_a": "doublet"}}, "attachment": {"notes": ["At the neutral's structure, PMe2(NEt2)⁻ isn't bound in these calculations, so no vertical affinity is given.", "No form of PMe2(NEt2)⁻ was found that holds its electron and lies less than 1 eV above PMe2(NEt2), in ωB97X-D3(BJ) and without zero-point energy."]}, "breaking": {"a_threshold_is": "The least energy that an electron has to bring, for two parts at rest in their lowest forms. An ion can appear later than that, since no barrier or rate of breaking is calculated, and attachment happens only at the molecule's resonances, which aren't calculated either. A negative threshold means that the step gives out energy. To break a bond into neutrals or an ion pair, an electron usually has to excite the molecule first, which can take several eV more than the energy given. Only the breaks that are listed were calculated, and another, such as one within a ligand or the loss of H2 or HX, may need less.", "breaks": [{"parts": [{"species": "PMe(NEt2)", "name": "(diethylamido)(methyl)phosphorus", "spins": {"PMe(NEt2)": "doublet", "PMe(NEt2)⁺": "singlet", "PMe(NEt2)⁻": "singlet"}, "in_ωB97M-V_eV": {"adiabatic ionisation energy": 5.98, "adiabatic electron affinity": 0.54}}, {"species": "CH3", "name": "methyl radical", "spins": {"CH3": "doublet", "CH3⁺": "singlet", "CH3⁻": "singlet"}, "in_ωB97M-V_eV": {"adiabatic ionisation energy": 9.74, "adiabatic electron affinity": 0.05}}], "thresholds": [{"bond dissociation energy at 0 K": "PMe2(NEt2) → PMe(NEt2) + CH3", "eV": {"ωB97M-V": 2.97, "PBE0-D3(BJ)": 2.84, "r²SCAN-D4": 2.63, "B2GP-PLYP-D3(BJ)": 2.84, "CCSD(T)": 2.93}, "agreement": "They agree on its sign, and span 0.34 eV (11% of ωB97M-V's).", "of_which_eV": {"zero-point": -0.23, "spin–orbit": 0.0}}, {"dissociative ionisation": "e⁻ + PMe2(NEt2) → PMe(NEt2)⁺ + CH3 + 2 e⁻", "eV": {"ωB97M-V": 8.95, "PBE0-D3(BJ)": 8.96, "r²SCAN-D4": 8.75, "B2GP-PLYP-D3(BJ)": 8.82, "CCSD(T)": 8.93}, "agreement": "They agree on its sign, and span 0.21 eV (2% of ωB97M-V's).", "of_which_eV": {"zero-point": -0.19, "spin–orbit": 0.0}, "dissociation_energy_of_PMe2(NEt2)⁺_into_these_in_ωB97M-V_eV": 1.91}, {"dissociative ionisation": "e⁻ + PMe2(NEt2) → PMe(NEt2) + CH3⁺ + 2 e⁻", "eV": {"ωB97M-V": 12.71, "PBE0-D3(BJ)": 12.84, "r²SCAN-D4": 12.78, "B2GP-PLYP-D3(BJ)": 12.61, "CCSD(T)": 12.73}, "agreement": "They agree on its sign, and span 0.23 eV (2% of ωB97M-V's).", "of_which_eV": {"zero-point": -0.19, "spin–orbit": 0.0}, "dissociation_energy_of_PMe2(NEt2)⁺_into_these_in_ωB97M-V_eV": 5.67}, {"dissociative attachment": "e⁻ + PMe2(NEt2) → PMe(NEt2)⁻ + CH3", "eV": {"ωB97M-V": 2.44, "PBE0-D3(BJ)": 2.41, "r²SCAN-D4": 2.2, "B2GP-PLYP-D3(BJ)": 2.38, "CCSD(T)": 2.34}, "agreement": "They agree on its sign, and span 0.24 eV (10% of ωB97M-V's).", "of_which_eV": {"zero-point": -0.31, "spin–orbit": 0.0}}, {"dissociative attachment": "e⁻ + PMe2(NEt2) → PMe(NEt2) + CH3⁻", "eV": {"ωB97M-V": 2.92, "PBE0-D3(BJ)": 2.92, "r²SCAN-D4": 2.76, "B2GP-PLYP-D3(BJ)": 2.89, "CCSD(T)": 2.87}, "agreement": "They agree on its sign, and span 0.16 eV (5% of ωB97M-V's).", "of_which_eV": {"zero-point": -0.26, "spin–orbit": 0.0}}, {"ion pair": "e⁻ + PMe2(NEt2) → PMe(NEt2)⁺ + CH3⁻ + e⁻", "eV": {"ωB97M-V": 8.9, "PBE0-D3(BJ)": 9.03, "r²SCAN-D4": 8.88, "B2GP-PLYP-D3(BJ)": 8.87, "CCSD(T)": 8.87}, "agreement": "They agree on its sign, and span 0.16 eV (2% of ωB97M-V's).", "of_which_eV": {"zero-point": -0.22, "spin–orbit": 0.0}}]}, {"parts": [{"species": "PMe2", "name": "dimethylphosphorus", "spins": {"PMe2": "doublet", "PMe2⁺": "singlet", "PMe2⁻": "singlet"}, "in_ωB97M-V_eV": {"adiabatic ionisation energy": 7.76, "adiabatic electron affinity": 0.6}}, {"species": "NEt2", "name": "diethylaminyl radical", "spins": {"NEt2": "doublet", "NEt2⁺": "singlet", "NEt2⁻": "singlet"}, "in_ωB97M-V_eV": {"adiabatic ionisation energy, to NEt2⁺ (rearranged)": 5.09, "adiabatic electron affinity": 0.66}, "notes": ["NEt2⁺ has 1 stretched or broken C–H bond (1.97 Å) and 1 new N–H contact at a bonding distance (1.02 Å).", "In the search's def2-SVP, the lowest form with the neutral's bonds is a triplet 3.6 eV higher, which may not be a minimum."]}], "thresholds": [{"bond dissociation energy at 0 K": "PMe2(NEt2) → PMe2 + NEt2", "eV": {"ωB97M-V": 2.95, "PBE0-D3(BJ)": 2.76, "r²SCAN-D4": 2.56, "B2GP-PLYP-D3(BJ)": 2.89, "CCSD(T)": 2.97}, "agreement": "They agree on its sign, and span 0.41 eV (14% of ωB97M-V's).", "of_which_eV": {"zero-point": -0.2, "spin–orbit": 0.0}}, {"dissociative ionisation": "e⁻ + PMe2(NEt2) → PMe2⁺ + NEt2 + 2 e⁻", "eV": {"ωB97M-V": 10.72, "PBE0-D3(BJ)": 10.73, "r²SCAN-D4": 10.6, "B2GP-PLYP-D3(BJ)": 10.81, "CCSD(T)": 10.92}, "agreement": "They agree on its sign, and span 0.32 eV (3% of ωB97M-V's).", "of_which_eV": {"zero-point": -0.24, "spin–orbit": 0.0}, "dissociation_energy_of_PMe2(NEt2)⁺_into_these_in_ωB97M-V_eV": 3.68}, {"dissociative ionisation": "e⁻ + PMe2(NEt2) → PMe2 + NEt2⁺ (rearranged) + 2 e⁻", "eV": {"ωB97M-V": 8.05, "PBE0-D3(BJ)": 7.93, "r²SCAN-D4": 7.82, "B2GP-PLYP-D3(BJ)": 7.95, "CCSD(T)": 8.09}, "agreement": "They agree on its sign, and span 0.27 eV (3% of ωB97M-V's).", "of_which_eV": {"zero-point": -0.07, "spin–orbit": 0.0}, "dissociation_energy_of_PMe2(NEt2)⁺_into_these_in_ωB97M-V_eV": 1.01}, {"dissociative attachment": "e⁻ + PMe2(NEt2) → PMe2⁻ + NEt2", "eV": {"ωB97M-V": 2.35, "PBE0-D3(BJ)": 2.29, "r²SCAN-D4": 2.11, "B2GP-PLYP-D3(BJ)": 2.38, "CCSD(T)": 2.34}, "agreement": "They agree on its sign, and span 0.27 eV (11% of ωB97M-V's).", "of_which_eV": {"zero-point": -0.23, "spin–orbit": 0.0}}, {"dissociative attachment": "e⁻ + PMe2(NEt2) → PMe2 + NEt2⁻", "eV": {"ωB97M-V": 2.29, "PBE0-D3(BJ)": 2.18, "r²SCAN-D4": 1.96, "B2GP-PLYP-D3(BJ)": 2.22, "CCSD(T)": 2.24}, "agreement": "They agree on its sign, and span 0.33 eV (14% of ωB97M-V's).", "of_which_eV": {"zero-point": -0.28, "spin–orbit": 0.0}}, {"ion pair": "e⁻ + PMe2(NEt2) → PMe2⁻ + NEt2⁺ (rearranged) + e⁻", "eV": {"ωB97M-V": 7.44, "PBE0-D3(BJ)": 7.45, "r²SCAN-D4": 7.37, "B2GP-PLYP-D3(BJ)": 7.45, "CCSD(T)": 7.46}, "agreement": "They agree on its sign, and span 0.09 eV (1% of ωB97M-V's).", "of_which_eV": {"zero-point": -0.1, "spin–orbit": 0.0}}]}], "notes": ["In ωB97M-V the lowest dissociative ionisation here is e⁻ + PMe2(NEt2) → PMe2 + NEt2⁺ (rearranged) + 2 e⁻, at 8.05 eV. It's the lowest in the other methods too.", "Of the thresholds given, the lowest whose ion keeps its own bonds is e⁻ + PMe2(NEt2) → PMe(NEt2)⁺ + CH3 + 2 e⁻, at 8.95 eV.", "In ωB97M-V the lowest dissociative attachment here is e⁻ + PMe2(NEt2) → PMe2 + NEt2⁻, at 2.29 eV. It's the lowest in the other methods too."]}, "structures": [{"species": "PMe2(NEt2)", "spin": "singlet", "in_ωB97X-D3(BJ)": {"parts": [{"part": "P", "count": 1, "Hirshfeld_charge_e": 0.14}, {"part": "Me", "count": 2, "distances_Å": {"P–C": 1.837}, "Hirshfeld_charge_e": -0.04}, {"part": "NEt2", "count": 1, "distances_Å": {"P–N": 1.693}, "Hirshfeld_charge_e": -0.06}], "angles_degrees": {"C–P–C": [98], "C–P–N": [102, 105]}, "zero_point_energy_eV": 5.897, "atoms_Å": "P 0.000 0.000 0.000; C -1.368 -0.135 1.218; H -1.183 -0.898 1.991; H -2.303 -0.377 0.692; H -1.495 0.839 1.716; C 1.386 0.254 1.188; H 2.342 0.236 0.643; H 1.419 -0.500 1.991; H 1.278 1.248 1.650; C 2.030 -1.730 -2.204; C 0.528 -1.813 -1.929; N 0.167 -1.598 -0.533; C 0.324 -2.743 0.354; C -0.866 -3.701 0.307; H 2.251 -1.944 -3.262; H 2.592 -2.451 -1.589; H 2.406 -0.720 -1.974; H 0.001 -1.061 -2.537; H 0.140 -2.797 -2.246; H 1.254 -3.288 0.105; H 0.461 -2.382 1.385; H -1.031 -4.082 -0.712; H -1.786 -3.187 0.626; H -0.702 -4.567 0.969"}}, {"species": "PMe2(NEt2)⁺", "spin": "doublet", "⟨S²⟩_in_ωB97M-V": 0.76, "starts_relaxed": {"by the learned potential": 30, "by DFT": 3}, "in_ωB97X-D3(BJ)": {"parts": [{"part": "P", "count": 1, "Hirshfeld_charge_e": 0.39, "Hirshfeld_spin": 0.49}, {"part": "Me", "count": 2, "distances_Å": {"P–C": 1.8}, "Hirshfeld_charge_e": 0.13, "Hirshfeld_spin": 0.07}, {"part": "NEt2", "count": 1, "distances_Å": {"P–N": 1.643}, "Hirshfeld_charge_e": 0.34, "Hirshfeld_spin": 0.36}], "angles_degrees": {"C–P–C": [109], "C–P–N": [109]}, "zero_point_energy_eV": 5.926, "atoms_Å": "P 0.000 0.000 0.000; C -0.329 -0.229 1.755; H 0.590 -0.519 2.288; H -1.114 -0.980 1.912; H -0.690 0.734 2.147; C 1.180 1.351 -0.198; H 1.417 1.520 -1.256; H 2.100 1.133 0.366; H 0.709 2.261 0.201; C 2.815 -1.576 -1.800; C 1.313 -1.362 -1.931; N 0.643 -1.382 -0.612; C 0.238 -2.708 -0.106; C -1.150 -3.125 -0.582; H 3.274 -1.598 -2.799; H 3.045 -2.530 -1.302; H 3.285 -0.765 -1.224; H 1.091 -0.407 -2.429; H 0.849 -2.146 -2.548; H 1.002 -3.417 -0.456; H 0.298 -2.700 0.992; H -1.212 -3.126 -1.681; H -1.927 -2.448 -0.195; H -1.377 -4.142 -0.229"}}], "run_times": ["ωB97X-D3(BJ) relaxations of a neutral species, with its vibrations, and its single points in four functionals and with spin–orbit coupling, and its ions at that structure, its Hartree–Fock orbitals and its dipole in small fields, in PySCF, 2 runs (20 to 24 atoms): 929 to 1,009 s each on 8 vCPUs (AMD EPYC, Intel Xeon).", "CCSD(T) in a quadruple-zeta basis, in PySCF, 3 runs (24 atoms): 1,121 to 11,472 s each on 32 vCPUs (AMD EPYC, Intel Xeon).", "search over the ions' shapes, conformers and spins, with the learned potential OrbMol-v2, 5 runs (4 to 24 atoms): 24 to 168 s each on 4 vCPUs (AMD EPYC).", "ωB97X-D3(BJ) relaxations of a cation, with its vibrations, and its single points in four functionals and with spin–orbit coupling, in PySCF, 2 runs (20 to 24 atoms): 604 to 1,250 s each on 8 vCPUs (AMD EPYC, Intel Xeon).", "ωB97X-D3(BJ) relaxations of an anion, in PySCF (24 atoms): 220 s on 8 vCPUs (Intel Xeon).", "search over shapes, conformers and spins, with the learned potential OrbMol-v2 (20 atoms): 72 s on 4 vCPUs (AMD EPYC).", "CCSD(T) in a quadruple-zeta basis, in PySCF, 5 runs (20 atoms): 771 to 5,339 s each on 16 vCPUs (AMD EPYC, Intel Xeon).", "ωB97X-D3(BJ) relaxations of an anion, with its vibrations, and its single points in four functionals and with spin–orbit coupling, in PySCF (20 atoms): 888 s on 8 vCPUs (AMD EPYC).", "ωB97X-D3(BJ) relaxations of a neutral species, with its vibrations, and its single points in four functionals and with spin–orbit coupling, and its ions at that structure, its Hartree–Fock orbitals and its dipole in small fields, in PySCF, 3 runs (4 to 15 atoms): 35 to 705 s each on 4 vCPUs (AMD EPYC).", "CCSD(T) in a quadruple-zeta basis, in PySCF, 6 runs (4 to 9 atoms): 9 to 168 s each on 4 vCPUs (AMD EPYC).", "ωB97X-D3(BJ) relaxations of a cation, with its vibrations, and its single points in four functionals and with spin–orbit coupling, in PySCF, 3 runs (4 to 15 atoms): 17 to 371 s each on 4 vCPUs (AMD EPYC).", "ωB97X-D3(BJ) relaxations of an anion, with its vibrations, and its single points in four functionals and with spin–orbit coupling, in PySCF, 3 runs (4 to 15 atoms): 29 to 432 s each on 4 vCPUs (AMD EPYC, Intel Xeon).", "CCSD(T) in a quadruple-zeta basis, in PySCF, 6 runs (15 atoms): 184 to 854 s each on 8 vCPUs (AMD EPYC, Intel Xeon)."]}